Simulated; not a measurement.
{"formula": "Li6OsO6", "space_group": "R-3", "property": "altermagnetism and spin splitting", "method": {"name": "r²SCAN", "program": "dft", "known_error": "Its classing of a given order agreed with a second analysis for all 137 antiferromagnets in our tests, so it is as sure as the calculated order and structure."}, "notes": ["These values belong to the calculated collinear order, which may well not be the real one, and another order would have others.", "The values leave out spin–orbit coupling.", "The remaining notes are on the crystal's structure and ground state.", "The magnetic orders were compared without spin–orbit coupling, which is strong on Os, and can change which is lowest.", "r²SCAN can choose the wrong magnetic order, or give one to a crystal that really has none."], "caution": "The crystal's structure or ground state is in some doubt; see the notes after the results.", "values": {"is_altermagnet": false, "largest_spin_moment_within_a_sphere_μB": 0.89}, "structure": {"cell": {"a": 7.77, "c": 6.907}, "sites": [["Li", "18f", 0.0352, 0.2644, 0.6751], ["Os", "3a", 0, 0, 0], ["O", "18f", 0.0563, 0.2245, 0.1624]], "relaxed_in": "r²SCAN", "starting_structure": "a calculated one, made by putting other elements into a structure from the Materials Project or the Crystallography Open Database and relaxing it with the learned potential PET-OMat"}, "ground_state": {"method": "r²SCAN", "program": "dft", "energy_above_hull_meV_per_atom": 0, "magnetic_order": "antiferromagnetic"}, "notes_on_the_results": {"notes": ["In the calculated order, spins are opposed in 1/3 of the Os–Os pairs at 5.04 Å and in 2/3 at 6.43 Å. The real crystal's pattern can be another.", "It isn't an altermagnet, since a translation takes one spin's atoms to the other's, which makes the two spins' bands the same at every k-point. None of the orders that were searched is one.", "The remaining notes are on the crystal's structure and ground state.", "In its magnetic order, a distortion strains the crystal by up to 1.3% and shifts atoms by up to 0.05 Å, which is averaged out in the structure that is given.", "Without a U, the gap in r²SCAN of a compound with moments on an open d shell can be several times too narrow."]}}